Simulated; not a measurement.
{"formula": "Ti2Rh5Ga", "space_group": "Pbam", "property": "Bader charges", "method": {"name": "r²SCAN, with Bader's analysis of the density", "program": "our DFT code", "known_error": "In our tests on over 100 crystals, our DFT code's and VASP's mean charges of an element differed by 0.01 e in the median, and by about 0.3 e at most, in perchlorates, where our DFT code's match a calculation with all the electrons."}, "notes": ["Sites are numbered by element in the order of the structure's list, and are given only where an element's atoms differ by 0.05 e or more.", "A Bader charge is not an oxidation state: in a salt it's usually smaller, and in an alloy it also counts how the atoms share the space.", "Our own script averages the atoms' charges, and gives any maximum of the density on a bond between two like atoms of a non-metal or metalloid to those atoms.", "Electrons between the atoms, as in an electride, count as an atom's unless the density has a maximum there."], "structure": {"cell": {"a": 5.352, "b": 10.573, "c": 3.946}, "sites": [["Ti", "4g", 0.1857, 0.1384, 0], ["Rh", "2b", 0, 0, 0.5], ["Rh", "4g", 0.197, 0.3876, 0], ["Rh", "4h", 0.0636, 0.7468, 0.5], ["Ga", "2d", 0, 0.5, 0.5]], "relaxed_in": "r²SCAN", "starting_structure": "a calculated one from the Alexandria database"}, "values": {"mean_charges_e": {"Ti": 1.55, "Rh": -0.7, "Ga": 0.41}, "charges_of_unlike_sites_e": {"Rh1": -0.7, "Rh2": -0.76, "Rh3": -0.64}, "mean_basin_volumes_Å3": {"Ti": 8.9, "Rh": 16.4, "Ga": 11.6}}, "ground_state": {"method": "r²SCAN", "program": "our DFT code", "energy_above_hull_meV_per_atom": 0, "magnetic_order": "none"}, "run_times": {"this_property": ["Our DFT code, r²SCAN single point with Bader charges (16 atoms, 420 k-points): 22 s on 16 vCPUs (AMD EPYC)."]}}